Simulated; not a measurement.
{"formula": "Sr2CaO3", "space_group": "P-3m1", "property": "point defect", "of": {"defect": "interstitial O"}, "method": {"name": "HSE06 supercell at one k-point, with the atoms held where r²SCAN left them after a search in PBEsol, and corrected for its size", "program": "VASP 6.6.1, with our DFT code for the band gap and the permittivities, and pydefect 0.10.1 for the correction"}, "notes": ["Charges from +2 to −2 were calculated, in a supercell of 54 atoms whose images lie 10.7 Å apart. There, at one mean-value k-point, away from Γ, VASP relaxed 16 defect structures with PBEsol, and then, with r²SCAN, the best at each charge that the defect held. A relaxation stops, often at its first step in the second functional, once it is predicted to gain under 4 meV more in the first or 8 meV in the second, and that gain is counted. One that runs out of steps may have up to 50 meV left. The size correction (after Kumagai and Oba) uses a static permittivity of 16.2 to 16.4 by axis.", "Each charge's spin was chosen at a k-point that splits degenerate levels, and in PBEsol unless another came close there, so a higher one may be the true one. Only its likeliest places were calculated, so a lower one may have been missed. Only the nearest neighbours are listed, so longer bonds may be left out.", "The remaining notes are on the crystal's structure and ground state.", "The gap in r²SCAN is typically 20 to 30% too narrow, by our tests."], "caution": "Some of these results are doubtful; see the notes after them.", "values": {"host_band_gap_eV": 4.87, "stable_charges": [1, 0, -2], "transition_levels": [{"charges": "+1/0", "above_valence_band_eV": 0.27, "below_conduction_band_eV": 4.6}, {"charges": "0/-2", "above_valence_band_eV": 3.13, "below_conduction_band_eV": 1.74}]}, "structure": {"cell": {"a": 3.561, "c": 8.746}, "sites": [["Sr", "2d", "1/3", "2/3", 0.327], ["Ca", "1a", 0, 0, 0], ["O", "1b", 0, 0, 0.5], ["O", "2d", "1/3", "2/3", 0.8459]], "relaxed_in": "r²SCAN", "starting_structure": "a calculated one from the Open Quantum Materials Database"}, "ground_state": {"method": "r²SCAN", "program": "our DFT code", "energy_above_hull_meV_per_atom": 25, "magnetic_order": "none"}, "notes_on_the_results": {"notes": ["VASP then ran HSE06 on four of the defect's structures and on the perfect cell, with the atoms held. Those are the states that were stable in r²SCAN or might become so, and the hybrid hasn't tested any other charge. The valence-band top is the perfect cell's highest level, moved by r²SCAN's step from its k-point to the true top, and the gap of 4.9 eV is HSE06's by our DFT code.", "As the Fermi level rises through the gap, the defect's charge goes from +1 to 0, then −2. (+1/0) lies 0.27 eV above the valence-band top and 4.60 eV below the conduction-band bottom. (0/−2) lies 3.13 eV above the valence-band top and 1.74 eV below the conduction-band bottom. It takes more than one electron at once (negative U), and there the charge −1 lies 0.39 eV higher.", "Counting from the valence-band top, the study from r²SCAN's energies, in the same gap, has (+1/0) at 0.56 eV; (0/−2) at 3.04 eV.", "At a charge of −2, it has 1 Ca at 2.09 Å and 3 Sr at 2.20 Å. At a charge of 0, it has 1 O at 1.43 Å, and one O atom has moved 0.7 Å away from it. At a charge of +1, with one unpaired electron and 78% of the atoms' spin on three O, it has 1 O at 1.43 Å.", "At a charge of +1, HSE06 leaves a force of 2.3 eV/Å, net of any in the perfect cell, on an atom, so that state might gain up to some tenths of an eV by relaxing.", "HSE06 often makes so wide a gap too narrow, by a few tenths of an eV or, in the widest, by over 2 eV, so levels may lie further from one edge or both than is given, and one just inside the true gap may be missed."], "on_the_method": {"known_error": "This sort of defect wasn't checked systematically, but donors' levels deeper than 0.1 eV were 0.3 eV from measured ones on average, and anion vacancies' 0.5 eV."}}, "run_times": {"this_property": ["Our DFT code, r²SCAN single point (6 atoms, 144 k-points): 5 s on 4 vCPUs (AMD EPYC).", "Our DFT code, HSE06 single point with band energies (6 atoms, 81 k-points, bands at 1 k-point): 13 s on 16 vCPUs (AMD EPYC).", "Our DFT code, r²SCAN single point with band energies (6 atoms, 243 k-points, bands at 4 k-points): 5 s on 4 vCPUs (AMD EPYC).", "Our DFT code, r²SCAN DFPT Γ-point phonons, permittivity and Born charges with their ground state (6 atoms, 144 k-points, further k-points of its own for the field's response): 26 s on 4 vCPUs (AMD EPYC).", "pydefect, finite-size charge corrections, 18 runs: 1 to 4 s each on 4 vCPUs, summing to 41 s.", "Its runs, timed or not, include those on the perfect crystal, and the semilocal search for the defect's structures."]}}